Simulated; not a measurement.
{"film": "amorphous InGaZnO₄ of low density (5.53 g/cm³)", "defect": "one added H", "method": "Plane-wave PAW DFT in VASP 6.6.1, with the potentials In_d, Ga_d_GW, Zn, O and H, at 450 eV, in a periodic amorphous cell of about 72 metal atoms, made self-consistent at the one k-point (¼, ¼, ¼). Each run begins with a rough one in PBEsol, which in a charged cell gives a BRMIX warning, as it starts from neutral atoms. Every run is a single point at a structure that r²SCAN relaxed in our DFT code, in a cell that a learned potential had quenched. A defect's structure is a minimum from a search about one site. It needn't be the lowest there, nor its charge the stable one. The cell has one defect for about 100 O, and a uniform background cancels any charge. Its O are matched to the perfect film's by the least movement, which also names any vacant site, and a distance from the defect is from the nearest of that site and its H. r²SCAN and LAK are meta-GGAs, and HSE06 is a screened hybrid. A quadrupole coupling, as NMR sees it, is C_Q = eQV_zz/h, where V_zz is the largest principal value in size of the electric field gradient at the nucleus, with the atoms at rest and no spin. η is that tensor's asymmetry, from 0 to 1, and near 1 the sign of C_Q means little. Q is 2.85783 for ²H, −25.58 for ¹⁷O, 772 for ¹¹⁵In, 107 for ⁷¹Ga and 122 for ⁶⁷Zn, in mb (Pyykkö, Mol. Phys. 116, 1328, 2018), the last good to 8%. The cores are frozen, so their polarisation is left out. The atoms described are any H, any hydroxyl's O, the nearest metal to any H on metal and, where electrons are trapped, the nearby metal or pair of metals whose spheres gain most s electrons in r²SCAN. Beside an H, those must also match the metals that hold the electrons in our DFT code. If that leaves no O or no metal, the most changed one is added, which is that within 4 Å whose 1s level the defect moves most, up or down. In, Ga and Zn count as bonded to O within 2.65, 2.35 and 2.5 Å, and to H within 2.45, 2.2 and 2.25, and H to O within 1.3.", "film's_making": "The film is modelled by 8 cubic, periodic and stoichiometric cells of 168 atoms, with no surface and no hydrogen of their own. A learned potential cooled each from a melt, at 10 K/ps from 1,900 to 700 K, in a swollen box that it then released, which left it less dense, with wider voids. r²SCAN relaxed the cells to zero pressure, though a cube keeps a shear stress of about 1 GPa, and aged them: it put a vacancy (neutral, and +2) or a proton at each O, or a hydride beside each metal atom, relaxed, undid that and relaxed again, and kept any form that was over 0.04 eV lower with no O–O or metal–metal bond. A wider search can still find lower ones. A sputtered or ALD film isn't made so, and its structure may differ.", "known_errors": "Against PySCF's r²SCAN with all electrons in 11 small molecules, the gradients at In, Ga and Zn were on average 10 to 12% too small with the usual potentials, and 2 to 4% with semicore ones, which free the next s and p shells. With either they were about 4% too small at O, and 3% too large at H. In four cells of amorphous InGaZnO₄, semicore potentials raised In's by 10%, Ga's by 9% and Zn's by 4%. No value here is corrected for that. In five defects' cells with the usual potentials, a cutoff of 600 eV or four k-points moved an element's in r²SCAN by under 1% on average. No larger cell was tried, and no second code has repeated a film.", "lab_check": "Against seven measured couplings of Zn, Ga and O in crystalline oxides and hydroxides, r²SCAN's median miss was 20%, which misses our bar of 15%, LAK's 20% and HSE06's 18%. r²SCAN's were 20 to 26% too small at three Ga, 43% at the one Zn, and up to 17% too large at three O. With semicore potentials, which we tried afterwards, its median miss was 18%. We found none at In or H, or in a film.", "series": "Quadrupole couplings: added H atoms in amorphous InGaZnO₄ of low density (5.53 g/cm³)", "cell": {"name": "cell 4, site 114", "atoms_with_no_defect": "In24 Ga24 Zn24 O96", "side_Å": 13.16, "film's_density_g/cm³": 5.53}, "charge": "−1", "hydrogen_is": "a hydroxyl", "atoms_within_4_Å_of_the_defect_or_described_below,_by_their_numbers_in_this_cell,_xyz_in_Å": "H 168: 0.00 0.00 0.00; O 104: 0.21 -0.92 -0.16; O 77: 1.40 1.20 -1.37; Ga 42: 1.29 -1.13 -1.64; Zn 52: -1.23 -2.10 0.41; Ga 35: 1.23 2.37 0.00; O 98: -2.10 -0.80 1.63; O 114: -0.41 2.72 0.77; In 8: -0.59 1.18 -2.60; Zn 66: -2.51 1.39 -0.90; O 135: 2.03 1.89 1.63; O 120: 0.67 -0.46 -3.24; Zn 53: -1.67 0.39 3.05; O 140: -0.08 -3.62 0.70; O 103: 1.44 -2.99 -1.71; O 75: 3.15 -0.98 -1.75; O 141: -2.76 -2.71 -0.68; O 148: -3.60 1.56 0.70", "about_this_form": ["Its H is bonded as at charge +1, and metals nearby trap the two further electrons. Except in Ga-rich films with no In, such forms nearly always lie over their site's form at +1 in HSE06, even with the Fermi level at the conduction edge.", "The film doesn't go back once this defect is undone, so its changes include a lasting rearrangement."], "nuclei": [{"nucleus": "²H of atom 168", "is": "a hydroxyl's H", "neighbours_(and_how_many_O_each_metal_has)": "nearest O at 0.962 and 2.29 Å; its O has Ga at 1.84 Å (5 O), Zn at 1.95 Å (4 O)", "C_Q_MHz": {"r²SCAN": 0.308, "LAK": 0.309, "HSE06": 0.309}, "η": {"r²SCAN": 0.06, "LAK": 0.06, "HSE06": 0.06}}, {"nucleus": "¹⁷O of atom 104", "is": "a hydroxyl's O", "neighbours_(and_how_many_O_each_metal_has)": "Ga at 1.84 Å (5 O), Zn at 1.95 Å (4 O); H at 0.962 Å", "from_the_defect_Å": 0.96, "in_the_perfect_film": "Ga at 1.81 Å (4 O), Zn at 1.91 Å (4 O), Zn at 1.94 Å (4 O)", "moved_from_there_Å": 0.76, "in_the_perfect_film_in_r²SCAN": {"C_Q_MHz": 3.97, "η": 0.95}, "C_Q_MHz": {"r²SCAN": -6.95, "LAK": -7.09, "HSE06": -6.99}, "η": {"r²SCAN": 0.86, "LAK": 0.75, "HSE06": 0.9}}, {"nucleus": "¹¹⁵In of atom 8", "is": "a metal with a share of the trapped electrons", "neighbours": "O at 2.16, 2.18, 2.18 and 2.34 Å; nearest metal Zn at 2.57 Å", "from_the_defect_Å": 2.91, "in_the_perfect_film": "O at 2.11, 2.13, 2.14, 2.15 and 2.17 Å; nearest metal Zn at 3.06 Å", "moved_from_there_Å": 0.12, "s_electrons_gained_in_r²SCAN": 0.18, "in_the_perfect_film_in_r²SCAN": {"C_Q_MHz": 181, "η": 0.6}, "C_Q_MHz": {"r²SCAN": -346, "LAK": -355, "HSE06": -369}, "η": {"r²SCAN": 0.28, "LAK": 0.25, "HSE06": 0.27}}, {"nucleus": "⁶⁷Zn of atom 66", "is": "a metal with a share of the trapped electrons", "neighbours": "O at 1.94, 2.11 and 2.11 Å; nearest metal In at 2.57 Å", "from_the_defect_Å": 3.01, "in_the_perfect_film": "O at 1.94, 1.98, 2.00 and 2.02 Å; nearest metal Zn at 2.94 Å", "moved_from_there_Å": 2.05, "s_electrons_gained_in_r²SCAN": 0.09, "in_the_perfect_film_in_r²SCAN": {"C_Q_MHz": 19.1, "η": 0.89}, "C_Q_MHz": {"r²SCAN": -30.7, "LAK": -31.8, "HSE06": -32.4}, "η": {"r²SCAN": 0.93, "LAK": 0.9, "HSE06": 0.88}}], "other_atoms_within_4_Å": {"columns": "the atom (and its neighbours), its distance from the defect in Å, C_Q in MHz in the perfect film in r²SCAN, the same here in r²SCAN, LAK and HSE06, and η here in r²SCAN", "rows": ["O 77 (InGa2Zn, was InGaZn) 2.29 4.75 -4.26 -4.05 -4.43 0.57", "Ga 42 (5 O, was 4 O) 2.37 19.2 15.7 15.7 16.2 0.23", "Zn 52 (4 O) 2.47 37.4 22.7 23.2 23.0 0.22", "Ga 35 (4 O) 2.67 -17.5 -16.3 -16.4 -17.2 0.63", "O 98 (Zn4, was Zn5) 2.78 2.78 -2.78 -2.59 -2.82 0.38", "O 114 (InGa2, was InGa2Zn) 2.85 -1.70 4.42 4.18 4.60 0.92", "O 135 (InGa2) 3.22 5.74 5.88 5.39 6.13 0.44", "O 120 (In2Ga) 3.34 4.55 4.57 4.26 4.79 0.73", "Zn 53 (4 O) 3.50 29.4 39.3 40.0 40.0 0.70", "O 140 (InGaZn) 3.69 4.35 4.88 4.45 5.10 0.74", "O 103 (InGa2) 3.73 3.84 3.97 3.61 4.19 0.73", "O 75 (InGaZn2) 3.74 -1.90 -1.76 -1.63 -1.85 0.57", "O 141 (InGaZn) 3.92 4.90 5.13 4.84 5.31 0.48", "O 148 (InZn3, was InGaZn2) 3.99 -3.95 3.72 3.44 3.93 0.45"]}, "run_times": ["r²SCAN ground state, with core levels and field gradients, in VASP, 2 runs (168 to 169 atoms): 605 to 1,583 s each on 16 vCPUs (AMD EPYC, Intel Xeon).", "LAK ground state, with core levels and field gradients, in VASP (169 atoms): 521 s on 16 vCPUs (Intel Xeon).", "HSE06 ground state, with core levels and field gradients, in VASP (169 atoms): 2,747 s on 16 vCPUs (Intel Xeon)."]}